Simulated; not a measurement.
{"formula": "NaCo2Mo2O10H3", "space_group": "C2/m", "property": "Bader charges", "method": {"name": "r²SCAN+U (U = 2.3 eV on Co and 2.7 eV on Mo), with Bader's analysis of the density", "program": "our DFT code", "known_error": "In our tests on over 100 crystals, our DFT code's and VASP's mean charges of an element differed by 0.01 e in the median, and by about 0.3 e at most, in perchlorates, where our DFT code's match a calculation with all the electrons."}, "notes": ["Sites are numbered by element in the order of the structure's list, and are given only where an element's atoms differ by 0.05 e or more.", "A Bader charge is not an oxidation state: in a salt it's usually smaller, and in an alloy it also counts how the atoms share the space.", "Our own script averages the atoms' charges, and gives any maximum of the density on a bond between two like atoms of a non-metal or metalloid to those atoms.", "The remaining notes are on the crystal's structure and ground state.", "In our tests on oxides, the gap in r²SCAN with a U missed measured ones by 0.5 eV on average, and was about as often too wide as too narrow.", "r²SCAN+U can choose the wrong magnetic order, or give one to a crystal that really has none."], "values": {"mean_charges_e": {"Na": 0.91, "Co": 1.46, "Mo": 2.75, "O": -1.12, "H": 0.64}, "charges_of_unlike_sites_e": {"O1": -1.28, "O2": -1.01, "O3": -1.17, "O4": -1.08}, "mean_basin_volumes_Å3": {"Na": 8.7, "Co": 9.2, "Mo": 10.6, "O": 15.0, "H": 1.5}}, "structure": {"cell": {"a": 9.272, "b": 6.355, "c": 7.626, "beta": 115.71}, "sites": [["Na", "2a", 0, 0, 0], ["Co", "4f", 0.25, 0.25, 0.5], ["Mo", "4i", 0.4192, 0, 0.212], ["O", "4i", 0.1453, 0, 0.5812], ["O", "4i", 0.2617, 0, 0.9812], ["O", "4i", 0.3307, 0, 0.3832], ["O", "8j", 0.0398, 0.2742, 0.2409], ["H", "2c", 0, 0, 0.5], ["H", "4i", 0.178, 0, 0.7217]], "relaxed_in": "r²SCAN+U (U = 2.3 eV on Co and 2.7 eV on Mo)", "starting_structure": "a calculated one from the Open Quantum Materials Database"}, "ground_state": {"method": "r²SCAN+U", "program": "our DFT code", "energy_above_hull_meV_per_atom": 0, "magnetic_order": "antiferromagnetic"}, "run_times": {"this_property": ["Our DFT code, r²SCAN+U single point with Bader charges (36 atoms, 96 k-points, spin-polarised): 48 s on 16 vCPUs (AMD EPYC)."]}}